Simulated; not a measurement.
{"formula": "Hf2MnFe3", "space_group": "R-3m", "property": "relaxed structure and formation energy", "method": {"name": "r²SCAN", "program": "dft", "known_error": "On magnetic metals in our tests, it missed measured formation enthalpies by 0.08 eV per atom and volumes by 2% on average. Its competing phases and elements may have used any of our builds. Put on one zero, their energies agreed within 0.13 meV per atom in nine of ten, but about one magnetic run in fifty ended in another state."}, "notes": ["A learned potential took the relaxation's first steps, and DFT finished it. No distortion of lower symmetry was looked for, except any that an order of spins or orbitals brings, so the crystal may be unstable against one.", "The values with spin–orbit coupling rest on a further run, with no atom moved and the spins started along c. All the others leave it out.", "The hull is built from a list of measured and predicted phases of these elements, in the same method. Most of those were relaxed by a learned potential and then loosely by DFT, which in a few left the potential's cell as it was.", "In our tests the cohesive energies of 22 transition metals missed by 0.4 eV per atom on average, and a compound carries its elements' errors in proportion.", "The states at the Fermi level are averaged over about 0.1 eV.", "Our list of phases has no other structure of this formula, so none was compared.", "r²SCAN puts the magnetic metals Cr, Fe and Co too low in energy beside many of their compounds, so one that has been made can seem unstable, most of all where that element is among its competing phases. In our tests, the formation energies of CoSb, Co₂P, Zr₂Co, HfCo₂, FeGe, FeSi and Cr₃Si lay about 0.1 to 0.2 eV per atom above measured ones, but those of Pt's alloys with Cr or Fe (CrPt₃, FePt, FePt₃ and Fe₃Pt) lay about as far below.", "r²SCAN can give a metal moments that are too large, or that the real one lacks, and can choose the wrong order."], "values": {"formation_energy_eV_per_atom": -0.226, "energy_above_hull_meV_per_atom": 14, "cohesive_energy_eV_per_atom": 5.22, "band_gap_eV": 0.0, "states_at_fermi_level_per_eV_per_atom": 0.37, "unenhanced_sommerfeld_coefficient_mJ_per_K2_per_mol_of_atoms": 0.87, "density_g_per_cm3": 10.97, "volume_Å3_per_atom": 14.62, "magnetic_order": "ferrimagnetic", "kind_of_order_is_decided_in_this_method": true, "net_moment_μB_per_formula_unit": 7.2, "formation_energy_with_spin_orbit_eV_per_atom": -0.23, "band_gap_with_spin_orbit_eV": 0.0, "states_at_fermi_level_with_spin_orbit_per_eV_per_atom": 0.39, "dimensions_of_bonding": 3, "is_polar": false, "nearest_neighbours_Å": {"Fe–Fe": 2.48, "Mn–Fe": 2.51, "Hf–Mn": 2.91}, "neighbours": {"Hf": "3 Mn at 2.91 Å, 9 Fe (6 at 2.92 and 3 at 2.96 Å) and 4 Hf (3 at 3.04 and 1 at 3.09 Å)", "Mn": "6 Fe at 2.51 Å and 6 Hf at 2.91 Å [icosahedron]", "Fe": "4 Fe at 2.48 Å, 2 Mn at 2.51 Å and 6 Hf (4 at 2.92 and 2 at 2.96 Å) [icosahedron]"}, "lowest_mixture_of_other_formulas": [{"formula": "HfFe2", "space_group": "Fd-3m", "share_of_atoms": 0.75, "formation_energy_eV_per_atom": -0.256, "structure_is_from": "the Materials Project"}, {"formula": "HfMn2", "space_group": "P6_3/mmc", "share_of_atoms": 0.25, "formation_energy_eV_per_atom": -0.192, "structure_is_from": "the Materials Project"}], "energy_above_that_mixture_meV_per_atom": 14}, "structure": {"cell": {"a": 4.951, "c": 12.396}, "sites": [["Hf", "6c", 0, 0, 0.3755], ["Mn", "3a", 0, 0, 0], ["Fe", "9d", 0.5, 0, 0.5]], "relaxed_in": "r²SCAN", "before_relaxation": {"source": "a calculated one from the Alexandria database", "space_group": "R-3m", "cell": {"a": 4.925, "c": 12.199}, "sites": [["Hf", "6c", 0, 0, 0.3754], ["Mn", "3a", 0, 0, 0], ["Fe", "9d", 0.5, 0, 0.5]]}}, "notes_on_the_results": {"notes": ["The formation energy is relative to hcp Hf, antiferromagnetic δ-Mn (lower in r²SCAN than its usual form) and ferromagnetic bcc Fe.", "The relaxed crystal is itself among the listed phases, one from Alexandria."]}, "run_times": {"relaxation_and_ground_state": ["The learned potential PET-OMat, first guess at the structure, which DFT may not use (6 atoms): 10 s on 4 vCPUs (AMD EPYC).", "r²SCAN single point, 5 runs (6 atoms, spin-polarised): from 11 s (5×5×5 k-mesh) to 25 s (432 k-points, light settings) on 4 vCPUs (AMD EPYC), summing to 1.8 min.", "r²SCAN relaxation, 4 runs (spin-polarised): from 12 s (6 atoms, 8×8×8 k-mesh, 6 steps) to 34 s (12 atoms, 256 k-points, 6 steps) on 16 vCPUs (AMD EPYC), summing to 93 s.", "r²SCAN single point, 13 runs: from 7 s (6 atoms, 7×7×7 k-mesh, light settings) to 46 s (6 atoms, 7×7×7 k-mesh, spin-polarised, light settings) on 4 vCPUs (AMD EPYC), summing to 4.9 min.", "r²SCAN single point, 8 runs (12 atoms, spin-polarised): from 11 s (216 k-points, light settings) to 23 s (500 k-points) on 16 vCPUs (AMD EPYC), summing to 2.4 min.", "r²SCAN single point with band energies (6 atoms, 1,024 k-points, bands at 247 k-points, spin-polarised): 17 s on 16 vCPUs (AMD EPYC).", "r²SCAN single point with density of states (6 atoms, 6×6×6 k-mesh, 12×12×12 k-mesh for the density of states, spin-polarised): 18 s on 4 vCPUs (AMD EPYC).", "r²SCAN+SOC single point with density of states (6 atoms, 6×6×6 k-mesh, 12×12×12 k-mesh for the density of states): 20 s on 16 vCPUs (AMD EPYC).", "Together these used 1.7 vCPU-hours."]}}